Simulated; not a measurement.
{"formula": "Cu2HfTe2Se", "space_group": "C2/m", "property": "point defect", "of": {"defect": "interstitial H"}, "method": {"name": "HSE06 supercell at one k-point, with the atoms held where r²SCAN left them after a search in PBEsol, and corrected for its size", "program": "VASP 6.6.1, with our DFT code for the band gap and the permittivities, and pydefect 0.10.1 for the correction", "known_error": "Hydrogen's levels were 0.09 eV from measured ones on average in eight semiconductors."}, "notes": ["Charges from +1 to −1 were calculated, in a supercell of 48 atoms whose images lie 10.8 Å apart. There, at one mean-value k-point, away from Γ, VASP relaxed twelve defect structures with PBEsol, and then, with r²SCAN, the best at each charge that the defect held. A relaxation stops, often at its first step in the second functional, once it is predicted to gain under 4 meV more in the first or 8 meV in the second, and that gain is counted. One that runs out of steps may have up to 50 meV left. The size correction (after Kumagai and Oba) uses a static permittivity of 11 to 20 by axis.", "Only its likeliest places were calculated, so a lower one may have been missed. Only the nearest neighbours are listed, so longer bonds may be left out.", "The remaining notes are on the crystal's structure and ground state.", "r²SCAN puts Cu's and Ag's filled d levels too high, so such a compound's gap is typically 0.6 to 1.1 eV too narrow, and can close."], "caution": "Some of these results are doubtful; see the notes after them.", "values": {"host_band_gap_eV": 0.89}, "structure": {"cell": {"a": 19.885, "b": 4.021, "c": 7.238, "beta": 98.39}, "sites": [["Cu", "4i", 0.0451, 0, 0.1569], ["Cu", "4i", 0.287, 0, 0.5761], ["Hf", "4i", 0.3579, 0, 0.9488], ["Te", "4i", 0.2498, 0, 0.2166], ["Te", "4i", 0.419, 0, 0.6294], ["Se", "4i", 0.083, 0, 0.854]], "relaxed_in": "r²SCAN", "starting_structure": "a calculated one from the Open Quantum Materials Database"}, "ground_state": {"method": "r²SCAN", "program": "our DFT code", "energy_above_hull_meV_per_atom": 14, "magnetic_order": "none"}, "notes_on_the_results": {"notes": ["VASP then ran HSE06 on four of the defect's structures and on the perfect cell, with the atoms held. Those are the states that were stable in r²SCAN or might become so, and the hybrid hasn't tested any other charge. The valence-band top is the perfect cell's highest level, moved by r²SCAN's step from its k-point to the true top, and the gap of 0.9 eV is HSE06's by our DFT code. These values leave out spin–orbit coupling, which narrows the ground state's gap by 0.09 eV.", "As the Fermi level rises through the gap, the defect's charge seems to go from +1 to −1. (+1/−1) isn't settled: at a charge of 0, the study in r²SCAN, with self-interaction taken out, traps its hole, and the hybrid binds it less than that study does, and by under 0.6 eV if at all, on a structure from that study. Whatever that state's energy, the charges +1 and −1 cross 0.29 eV above the valence-band top and 0.60 eV below the conduction-band bottom, so the acceptor level is at least that deep. The charge of +1 may not be stable at all, since the state at a charge of 0 may lie lower.", "Counting from the valence-band top, the study from r²SCAN's energies, in the same gap, has (+1/0) at 0.19 eV; (0/−1) at 0.38 eV.", "At a charge of +1, it has 1 Se at 1.52 Å. At a charge of −1, it has 1 Hf at 1.80 Å.", "These further numbers aren't settled. A state at a charge of 0 isn't counted, since a carrier is bound less than in r²SCAN with its self-interaction taken out. If it is counted, then by HSE06's own states, at +1, 0 and −1, the metastable (0/−1) lies 0.25 eV above the valence-band top."]}, "run_times": {"this_property": ["Our DFT code, r²SCAN single point (12 atoms, 36 k-points): 14 s on 4 vCPUs (AMD EPYC).", "Our DFT code, HSE06 single point with band energies (12 atoms, 64 k-points, bands at 4 k-points): 6.8 min on 16 vCPUs (AMD EPYC).", "Our DFT code, HSE06 single point (12 atoms, 64 k-points): 3.2 min on 16 vCPUs (AMD EPYC).", "Our DFT code, r²SCAN single point with band energies (12 atoms, 80 k-points, bands at 4 k-points): 19 s on 4 vCPUs (AMD EPYC).", "Our DFT code, r²SCAN DFPT Γ-point phonons, permittivity and Born charges with their ground state (12 atoms, 135 k-points, 375-point k-mesh for the density and further k-points of its own for the field's response): 5.8 min on 16 vCPUs (AMD EPYC).", "pydefect, finite-size charge corrections, 20 runs: 2 to 3 s each on 4 vCPUs, summing to 43 s.", "Its runs, timed or not, include those on the perfect crystal, and the semilocal search for the defect's structures."]}}